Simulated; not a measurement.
{"formula": "ZnInAlTe2Se2", "space_group": "P1", "property": "electric field gradients and quadrupole couplings", "method": {"name": "r²SCAN+rVV10", "program": "dft", "known_error": "In our tests on 74 crystals, 83 quadrupole couplings of various elements lay typically 10% from the measured ones, and within 25% four times in five, though small ones can be far off."}, "notes": ["The gradients are for atoms at rest. Vzz is the tensor's principal value of largest size. A coupling is the size of eQVzz/h, for the isotope's tabulated quadrupole moment Q (Stone, IAEA, INDC(NDS)-0833, 2021). A site's number counts its element's sites in the structure's order.", "Spin–orbit coupling is left out, which can move the gradients at and beside In and Te. In our tests it moved some heavy elements' by next to nothing, and Bi's in Bi₂Se₃ by over half.", "The remaining notes are on the crystal's structure and ground state.", "The gap in r²SCAN+rVV10 is typically 20 to 30% too narrow, by our tests.", "With spin–orbit coupling a gap in r²SCAN+rVV10 is usually too narrow, so it needn't be nearer the real one than the gap without."], "structure": {"cell": {"a": 5.735, "b": 5.843, "c": 7.154, "alpha": 112.98, "beta": 113.24, "gamma": 90.08}, "sites": [["Zn", "1a", 0, 0, 0], ["In", "1a", 0.2698, 0.7639, 0.4976], ["Al", "1a", 0.4985, 0.5338, 0.9952], ["Te", "1a", 0.0924, 0.167, 0.7368], ["Te", "1a", 0.8464, 0.37, 0.2586], ["Se", "1a", 0.3969, 0.8993, 0.2369], ["Se", "1a", 0.6493, 0.6235, 0.7569]], "relaxed_in": "r²SCAN+rVV10", "starting_structure": "a calculated one from the Open Quantum Materials Database"}, "values": {"sites": {"Zn": {"Vzz_1e21_V_per_m2": 0.76, "asymmetry": 0.12, "isotope": "67Zn", "quadrupole_coupling_size_MHz": 2.24, "highest_NQR_line_MHz": 0.669}, "In": {"Vzz_1e21_V_per_m2": -1.68, "asymmetry": 0.38, "isotope": "115In", "quadrupole_coupling_size_MHz": 31.3, "highest_NQR_line_MHz": 5.16}, "Al": {"Vzz_1e21_V_per_m2": 0.35, "asymmetry": 0.66, "Vzz_axis": "at 82° to its shortest bond (to Se)", "isotope": "27Al", "quadrupole_coupling_size_MHz": 1.25, "highest_NQR_line_MHz": 0.351}, "Te1": {"Vzz_1e21_V_per_m2": -25.7, "asymmetry": 0.57}, "Te2": {"Vzz_1e21_V_per_m2": -25.8, "asymmetry": 0.56}, "Se1": {"Vzz_1e21_V_per_m2": -16.9, "asymmetry": 0.56}, "Se2": {"Vzz_1e21_V_per_m2": -16.9, "asymmetry": 0.57}}}, "ground_state": {"method": "r²SCAN+rVV10", "program": "dft", "energy_above_hull_meV_per_atom": 53, "magnetic_order": "none"}, "notes_on_the_results": {"notes": ["By Löwdin's projections, Al's p orbital along the axis of Vzz holds 0.60 electrons, and the two across it 0.58 each on average. These counts move charge from anions to cations, so they compare only between sites with like neighbours, and to about 0.03 electron. In our tests an imbalance of under 0.2 electron followed the gradient poorly."]}, "run_times": {"this_property": ["r²SCAN+rVV10 single point with electric field gradients (7 atoms, 245 k-points): 16 s on 16 vCPUs (AMD EPYC).", "r²SCAN+rVV10 single point (7 atoms, 245 k-points): 19 s on 16 vCPUs (AMD EPYC).", "Together these used 9.3 vCPU-minutes."]}}